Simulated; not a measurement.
{"fragment": "Al(CH2CHCH2)(C2H5)", "formula": "AlC5H10", "face": "Ni₂Al₃(10-11)", "about": "Part of a network of reactions for the thermal atomic layer deposition of Ni2Al3 on itself. The slab was cut from the crystal at rev-vdW-DF2's lattice (a = 4.023, c = 4.895 Å), and is 8.5 Å thick, with its lowest 56% of atoms held and Al outermost. In rev-vdW-DF2 it had the lowest surface energy of 27 endings of 9 low-index faces that aren't polar, each in its smallest cell, at chemical potentials midway between those of the film's equilibria with its two neighbouring solids. In rev-vdW-DF2's tests of this slab with Cl, CO and an adatom, a finer k-mesh than the energies' moved an energy of adsorption by up to 0.01 eV (0.9%), a wider cell (where the site was the same) by 0.01 eV (0.9%), and more held layers by 0.04 eV (2.9%), where the percentages are of those energies' mean size.", "method": "Plane-wave PAW DFT. rev-vdW-DF2 made the structures and vibrations, from starts that learned potentials proposed, and r²SCAN+rVV10, optB88-vdW and RPBE are single points on those structures. optB88-vdW is close kin to rev-vdW-DF2, so their agreement shows little, and RPBE has no dispersion, so it binds large fragments too weakly. A star marks what is adsorbed. Each fragment is alone in its cell on a clean face, where a film that grows is crowded and rough. Energies are electronic, with no zero-point energy unless they say so. The slab is Al60Ni30, with its lowest 50 atoms held, in a cell of 1.21 nm² by 27.5 Å, with a dipole correction. Its k-mesh is 2×2 shifted for structures and 3×3 for energies, which are extrapolated from a Gaussian smearing of 0.2 eV. Each energy had a search for lower electronic states. rev-vdW-DF2's also tested for a magnet, and the other methods have spin only where it found one. Free molecules and solids were relaxed in rev-vdW-DF2 too, in cells and meshes of their own, and each method has one cutoff for them and the slab. Atoms count as bonded within 1.22 times the sum of their covalent radii plus 0.1 Å, and hollows of different stacking aren't told apart. Wavenumbers are with the slab held still, so by the reduced mass the stretch of a bond to one of its atoms is too low, by up to about half where that atom is much the lighter.", "search": "The learned potential PET-MAD relaxed 112 starts, which were made by docking it at random sites. It then tried 96 changes to the lowest. Another learned potential relaxed 144 more starts. DFT relaxed 5 of the proposed structures.", "known_errors": ["Against 9 binding energies of H, O and small molecules on Ru, Rh and Ir, derived from measurements, the mean absolute error was 0.33 eV (29% of the mean size) in rev-vdW-DF2, 0.49 (43%) in r²SCAN+rVV10, 0.33 (29%) in optB88-vdW and 0.29 (25%) in RPBE. In rev-vdW-DF2, all of them were too strong. RPBE's error is mostly that of NH₃ and two alkanes, which it binds too weakly or not at all. In rev-vdW-DF2, 7 differences between them of over 0.2 eV (0.61 on average) were 25% off, and 100% had the right sign. So rev-vdW-DF2 missed our pass mark (0.2 eV and 25%, with differences under 50% off and 85% right in sign). Trends between faces are barely tested. No measured case had a halogen, a precursor or a large ligand, or was on Mo or a compound.", "In all 26 whole reactions that were checked against tabulated enthalpies (of metal halides, carbonyls and RuO₄), all four methods put the way from the gaseous precursor to the film too far uphill, by a mean 1.6 to 1.9 eV a molecule (47% to 57% of the mean size). Their spread doesn't show this error, and how it's shared among the steps is unknown.", "A random 75 early fragments were searched again, about three times as hard and from another seed. In rev-vdW-DF2 that found a state over 0.1 eV lower (3% of a mean formation energy) in 6 of them, by at most 0.8 eV. The larger ones among them had had about 50 to 65 starts on PET-MAD, where later ones have 112."], "first_starts_that_became_something_else_on_PET-MAD": {"Al(C2H5)* + CH2CHCH2*": 2, "Al(CH2CHCH2)* + C2H5*": 1}, "formation_energy_eV": {"reaction": "Al(solid) + 5 CH4(g) → Al(CH2CHCH2)(C2H5)* + 5 H2(g)", "rev-vdW-DF2": 2.82, "r²SCAN+rVV10": 3.19, "optB88-vdW": 2.61, "RPBE": 4.25, "range": "1.64 eV, 51% of their mean size (0.58 eV without RPBE)", "signs": "agree"}, "in_rev-vdW-DF2": {"bonded": "Al to 4 Al; C to 1 Al (×3)", "bonds_to_the_slab_Å": {"Al1–Al(s)": [2.58, 2.71, 2.71, 2.79], "C9–Al(s)": [2.05], "C12–Al(s)": [2.17], "C14–Al(s)": [2.05]}, "own_bonds_Å": {"Al1–C2": 1.99, "C2–C5": 1.53, "Al1–C12": 2.38, "C9–C12": 1.55, "C12–C14": 1.55}, "bader_charge_e": -1.71, "bader_charges_e": {"Al1": 1.12, "C2": -0.64, "C5": 0.03, "C9": -0.62, "C12": -0.78, "C14": -0.62}, "work_function_eV": {"clean": 3.87, "with_it": 3.88}, "largest_move_of_a_slab_atom_Å": 0.34, "poses_and_their_eV_above_it_on_the_structures_mesh": [["Al to 4 Al; C to 1 Al (×3)", 0.0], ["Al to 4 Al; C to 1 Al (×3)", 0.03], ["Al to 2 Al; C to 1 Al (×2)", 0.31]], "structure_Å": "Al1 0.00 0.00 1.91; C2 -0.30 -0.61 3.78; H3 -0.89 0.16 4.31; H4 0.68 -0.67 4.29; C5 -1.02 -1.97 3.85; H6 -2.00 -1.93 3.36; H7 -1.18 -2.30 4.89; H8 -0.43 -2.76 3.34; C9 2.76 2.07 2.09; H10 3.11 2.88 2.76; H11 3.16 1.13 2.51; C12 1.21 2.04 2.13; H13 0.92 1.56 3.09; C14 0.51 3.42 2.09; H15 -0.51 3.32 2.51; H16 1.06 4.11 2.76; Al(s) 1.59 -1.18 0.06; Al(s) -1.80 0.84 0.07; Al(s) 0.91 1.52 0.04; Al(s) -1.04 -1.74 0.00; Al(s) 3.62 2.30 0.24; Al(s) 0.30 4.28 0.24"}, "run_times": ["a search for a fragment's poses with the learned potential PET-MAD (106 atoms): 1,337 s on 16 vCPUs (AMD EPYC).", "relaxations with a learned potential, and not DFT (106 atoms): 15 s on one shared H100.", "rev-vdW-DF2 relaxation of a slab, 6 runs (90 to 106 atoms): 31 to 590 s each on 16 vCPUs (AMD EPYC, Intel Xeon).", "rev-vdW-DF2 single point on a slab, with a search for lower electronic states, 3 runs (90 to 106 atoms): 22 to 587 s each on 16 vCPUs (AMD EPYC, Intel Xeon).", "r²SCAN+rVV10 single point on a slab, with a search for lower electronic states, 2 runs (90 to 106 atoms): 209 to 430 s each on 16 vCPUs (Intel Xeon).", "optB88-vdW single point on a slab, with a search for lower electronic states, 2 runs (90 to 106 atoms): 53 to 123 s each on 16 vCPUs (AMD EPYC, Intel Xeon).", "RPBE single point on a slab, with a search for lower electronic states, 2 runs (90 to 106 atoms): 59 to 205 s each on 16 vCPUs (Intel Xeon).", "rev-vdW-DF2 force constants of an adsorbate by finite differences in the DFT code, 3 runs (106 atoms): 628 to 1,185 s each on 16 vCPUs (Intel Xeon)."]}